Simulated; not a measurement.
{"formula": "PdIBr4", "space_group": "P-1", "property": "electric field gradients and quadrupole couplings", "method": {"name": "r²SCAN+rVV10", "program": "dft", "known_error": "In our tests on 74 crystals, none a known magnet or with a U, 83 quadrupole couplings lay typically 10% from the measured ones, but small ones can be far off, and in four salts with nearly degenerate d orbitals Fe's Mössbauer splittings were mostly 1.6 to 3 times too large."}, "notes": ["The gradients are for atoms at rest. Vzz is the tensor's principal value of largest size. A coupling is the size of eQVzz/h, for the isotope's tabulated quadrupole moment Q (Stone, IAEA, INDC(NDS)-0833, 2021). A site's number counts its element's sites in the structure's order.", "Spin–orbit coupling is left out, which can move the gradients at and beside I. In our tests it moved some heavy elements' by next to nothing, and Bi's in Bi₂Se₃ by over half.", "The gradients are those of the magnetic state, whose order, uneven filling of the orbitals or slight distortion can give a site a gradient or an asymmetry that the structure's symmetry forbids. Where it makes a site's atoms differ, the largest is given. An NQR line leaves out the hyperfine field of that order, which would split it.", "The remaining notes are on the crystal's structure and ground state.", "Without a U, the gap in r²SCAN+rVV10 of a compound with moments on an open d shell can be several times too narrow.", "r²SCAN+rVV10 can choose the wrong magnetic order, or give one to a crystal that really has none."], "caution": "Some of these results are doubtful; see the notes after them.", "structure": {"cell": {"a": 6.594, "b": 7.207, "c": 9.022, "alpha": 70.22, "beta": 79.82, "gamma": 82.84}, "sites": [["Pd", "2i", 0.2299, 0.4692, 0.1098], ["I", "2i", 0.1981, 0.8912, 0.339], ["Br", "2i", 0.0078, 0.3806, 0.7051], ["Br", "2i", 0.0967, 0.7307, 0.8832], ["Br", "2i", 0.3664, 0.2119, 0.3507], ["Br", "2i", 0.4499, 0.3116, 0.9266]], "relaxed_in": "r²SCAN+rVV10", "starting_structure": "a calculated one from the Alexandria database"}, "values": {"sites": {"Pd": {"Vzz_1e21_V_per_m2": null}, "I": {"Vzz_1e21_V_per_m2": 158, "asymmetry": 0.07, "isotope": "127I", "quadrupole_coupling_size_MHz": 2635, "highest_NQR_line_MHz": 790}, "Br1": {"Vzz_1e21_V_per_m2": -48.7, "asymmetry": 0.59, "Vzz_axis": "at 90° to its shortest bond (to Pd)", "isotope": "79Br", "quadrupole_coupling_size_MHz": 363, "highest_NQR_line_MHz": 192}, "Br2": {"Vzz_1e21_V_per_m2": -43.8, "asymmetry": 0.93, "Vzz_axis": "at 88° to its shortest bond (to Pd)", "isotope": "79Br", "quadrupole_coupling_size_MHz": 327, "highest_NQR_line_MHz": 186}, "Br3": {"Vzz_1e21_V_per_m2": -44.4, "asymmetry": 0.42, "Vzz_axis": "at 89° to its shortest bond (to Pd)", "isotope": "79Br", "quadrupole_coupling_size_MHz": 331, "highest_NQR_line_MHz": 171}, "Br4": {"Vzz_1e21_V_per_m2": -42.0, "asymmetry": 0.79, "Vzz_axis": "at 89° to its shortest bond (to Pd)", "isotope": "79Br", "quadrupole_coupling_size_MHz": 313, "highest_NQR_line_MHz": 172}}}, "ground_state": {"method": "r²SCAN+rVV10", "program": "dft", "energy_above_hull_meV_per_atom": 52, "magnetic_order": "antiferromagnetic", "kind_of_order_is_decided_in_this_method": false}, "notes_on_the_results": {"notes": ["In 10²¹ V/m², Vzz comes out as −6.56 (asymmetry 0.08) at Pd. That isn't given as a value, since it's what is left of large parts that cancel, on which our codes have disagreed.", "By Löwdin's projections, Br1's p orbital along the axis of Vzz holds 1.98 electrons, and the two across it 1.59 each on average; Br2's p orbital along the axis of Vzz holds 1.98 electrons, and the two across it 1.63 each on average; Br3's p orbital along the axis of Vzz holds 1.98 electrons, and the two across it 1.61 each on average. These counts move charge from anions to cations, so they compare only between sites with like neighbours, and to about 0.03 electron. In our tests such counts followed large changes of a gradient, but not always those of about 10%.", "Where the asymmetry is near 1, Vzz's sign and axis say little.", "The remaining notes are on the crystal's structure and ground state.", "The crystal's relaxation began in space group C2/c with 12 atoms in the primitive cell, and didn't keep that symmetry.", "The magnetic order is undecided, since the lowest states are too close to rank with confidence."]}, "run_times": {"this_property": ["r²SCAN+rVV10 single point with electric field gradients (24 atoms, 72 k-points, spin-polarised): 1.7 min on 16 vCPUs (Intel Xeon).", "r²SCAN+rVV10 single point (24 atoms, 72 k-points, spin-polarised): 2.4 min on 16 vCPUs (Intel Xeon).", "Together these used 66 vCPU-minutes."]}}